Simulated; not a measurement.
{"formula": "CaCrC", "space_group": "P4/nmm", "property": "plasma frequency and Fermi velocity", "method": {"name": "r²SCAN+rVV10", "program": "The DFT code and BoltzTraP2 26.3.1", "known_error": "In our tests on 28 metals, its plasma frequencies missed the measured ones by 13% in the median and were mostly too high, most of all in the magnets Fe and FeSn, at 1.7 and 2.6 times the measured."}, "notes": ["BoltzTraP2 interpolated the bands from 275 irreducible k-points. The sums over the Fermi surface are at 300 K, without spin–orbit coupling. The plasma frequency is Drude's, unscreened. All electrons are taken to have one mean free path λ, which isn't calculated. Correlations that make electrons heavier are left out.", "These are the figures of the magnetic order that is given, and can change much with that order.", "The remaining notes are on the crystal's structure and ground state.", "r²SCAN puts the magnetic metals Cr, Fe and Co too low in energy beside many of their compounds, so one that has been made can seem unstable, most of all where that element is among its competing phases.", "r²SCAN+rVV10 can give a metal moments that are too large, or that the real one lacks, and can choose the wrong order."], "values": {"plasma_frequency_eV": 2.73, "rms_fermi_velocity_1e5_m_per_s": 3.2, "resistivity_times_mean_free_path_1e-16_ohm_m2": 23.3, "lowest_plasma_frequency_eV": 1.61, "highest_plasma_frequency_eV": 3.14, "resistivity_times_mean_free_path_along_best_axis_1e-16_ohm_m2": 17.7, "resistivity_times_mean_free_path_along_worst_axis_1e-16_ohm_m2": 64.1}, "structure": {"origin_choice": 2, "cell": {"a": 3.35, "c": 8.635}, "sites": [["Ca", "2c", 0.25, 0.25, 0.2967], ["Cr", "2a", 0.75, 0.25, 0], ["C", "2c", 0.25, 0.25, 0.8607]], "relaxed_in": "r²SCAN+rVV10", "starting_structure": "a calculated one from the Alexandria database"}, "ground_state": {"method": "r²SCAN+rVV10", "program": "dft", "energy_above_hull_meV_per_atom": 125, "magnetic_order": "antiferromagnetic"}, "notes_on_the_results": {"notes": ["The plasma frequency is 3.14 eV in the ab plane and 1.61 along c, with a root mean square of 2.73. On their own k-mesh, these sums have 0.45 states per eV and atom at the Fermi level.", "The resistivity times λ is 17.7 × 10⁻¹⁶ Ω m² in the ab plane and 64.1 along c, with a harmonic mean of 23.3."]}, "run_times": {"this_property": ["r²SCAN+rVV10 single point with band energies, 5 runs (12 atoms, 484 k-points, spin-polarised): from 11 s (bands at 56 k-points) to 33 s (bands at 128 k-points) on 16 vCPUs (AMD EPYC), summing to 1.9 min.", "BoltzTraP2, band interpolation and Boltzmann transport, 3 runs (12 atoms, 16 bands): from 5 s (56 irreducible k-points) to 12 s (275 irreducible k-points) on 4 vCPUs (Intel Xeon), summing to 22 s.", "Together these used 33 vCPU-minutes."]}}